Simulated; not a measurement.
{"material": "HfNCl on Mo₀.₅W₀.₅Te₂", "family": "stacked monolayers of unlike semiconductors", "design": {"first": "Mo0.5W0.5Te2", "second": "HfNCl"}, "what": "The band offsets of one monolayer on another. The barrier for an electron is the second sheet's conduction edge less the first's, and for a hole the first's valence edge less the second's. Where a sheet's two faces are of different elements, the one named last faces the other sheet. A polar sheet's free structure may be given either way up. No sheet's stability was tested. Structures are Cartesian, in Å.", "method": "Each free sheet is relaxed in r²SCAN+rVV10 within its structure type, after a rough relaxation in PBEsol. Its band edges against the vacuum are HSE06's, with r²SCAN's shift by spin–orbit coupling. A slightly strained common cell, relaxed in r²SCAN+rVV10, adds the dipole that joining makes. It stands for a twisted or incommensurate stack, on which the spacing and binding depend. The sheets' mixing of states and screening of each other are left out, as are excitons, and an alloy is one ordered cell. All is in VASP, without spin polarisation.", "check_against_measurements": {"summary": "No barrier for electrons was scored against a measurement in this family. Five between dichalcogenides of Mo, W or Pt were missed by 0.07 eV on average (Baranowski 2017, Li 2021, Catanzaro 2023, Zhao 2024, Zhang 2025). The one that was found for another sheet, from MoS₂ into BN, is converted from two measurements for holes that disagree (Xing 2020, Huberich 2026), and the calculation is 1.3 eV under their mean. The barrier for holes failed its check, mostly through doubtful measurements that it missed by up to 2.8 eV, as from WSe₂ into SnS₂ (Zribi 2019). It was 0.4 to 0.5 eV too small into BN from three dichalcogenides (Ulstrup 2019, Sushko 2020, Magorrian 2022), and 0.4 too large from MoSe₂ into PbI₂ (Xiao 2020). From WS₂ into GaS it is 0.97 eV, against 0.58 for stoichiometric GaS and 0.92 for a sulphur-poor film (Lu 2021). The least change below is a guess from those misses. No binding energy was checked.", "properties": {"barrier for electrons": {"bar": "unchecked", "least_change_taken_as_resolved": "0.6 eV"}}, "failed": {"barrier for holes": "an error in a change of 1.12 eV, against a bar of 0.35 and 1.07 for predicting no change, mostly through three doubtful measurements among nine"}}, "warnings": ["The telluride alloy is in its prismatic form. Grown crystals with over about 8% of W are distorted semimetals instead (Rhodes et al., arXiv:1610.02480)."], "caution": "Some of these results are doubtful; see the notes after them.", "first": {"name": "Mo0.5W0.5Te2", "formula": "MoWTe4", "structure_type": "trigonal prisms, with the metals ordered in a 2×2 cell", "edges_against_the_facing_vacuum_eV": {"r2SCAN": {"valence": -4.936, "conduction": -3.776}, "HSE06": {"valence": -5.115, "conduction": -3.632}, "HSE06_with_spin_orbit_shift": {"valence": -4.917, "conduction": -3.631}}, "edges_in_this_cell's_zone": ["K", "K"], "gap_eV": 1.286, "least_direct_gap_eV": 1.286, "vacuum_rise_from_far_to_facing_side_eV": 0.0, "before_relaxing": {"symbols": ["Te", "Mo", "Te", "Te", "Mo", "Te", "Te", "W", "Te", "Te", "W", "Te"], "cell": [[7.1788, 0.0, 0.0], [-3.5894, 6.217023, 0.0], [0.0, 0.0, 17.58497]], "positions": [[0.0, 2.072341, 7.0], [0.0, 0.0, 8.792485], [0.0, 2.072341, 10.58497], [-1.7947, 5.180853, 7.0], [-1.7947, 3.108512, 8.792485], [-1.7947, 5.180853, 10.58497], [3.5894, 2.072341, 7.0], [3.5894, 0.0, 8.792485], [3.5894, 2.072341, 10.58497], [1.7947, 5.180853, 7.0], [1.7947, 3.108512, 8.792485], [1.7947, 5.180853, 10.58497]]}, "relaxed": {"symbols": ["Te", "Mo", "Te", "Te", "Mo", "Te", "Te", "W", "Te", "Te", "W", "Te"], "cell": [[7.086138, -5.8e-05, 0.0], [-3.543119, 6.136863, 0.0], [0.0, 0.0, 17.595592]], "positions": [[-0.000896, 2.045103, 7.0], [0.002971, 0.001715, 8.797796], [-0.000896, 2.045103, 10.595592], [-1.772456, 5.113535, 7.0], [-1.768588, 3.070147, 8.797796], [-1.772456, 5.113535, 10.595592], [3.544124, 2.046201, 7.002349], [-0.003405, 6.134897, 8.797796], [3.544124, 2.046201, 10.593243], [1.772564, 5.114632, 7.002349], [1.768154, 3.066465, 8.797796], [1.772564, 5.114632, 10.593243]]}}, "second": {"name": "HfNCl", "formula": "HfNCl", "structure_type": "like β-ZrNCl", "edges_against_the_facing_vacuum_eV": {"r2SCAN": {"valence": -6.909, "conduction": -4.247}, "HSE06": {"valence": -7.413, "conduction": -4.01}, "HSE06_with_spin_orbit_shift": {"valence": -7.421, "conduction": -4.048}}, "edges_in_this_cell's_zone": ["0.06 Å⁻¹ from Γ", "K"], "gap_eV": 3.373, "least_direct_gap_eV": 3.602, "vacuum_rise_from_far_to_facing_side_eV": -0.0, "before_relaxing": {"symbols": ["Cl", "Hf", "N", "N", "Hf", "Cl"], "cell": [[3.62, 0.0, 0.0], [-1.81, 3.135012, 0.0], [0.0, 0.0, 20.081532]], "positions": [[1.81, 1.045004, 7.0], [0.0, 0.0, 8.740766], [-0.0, 2.090008, 9.190766], [0.0, 0.0, 10.890766], [-0.0, 2.090008, 11.340766], [1.81, 1.045004, 13.081532]]}, "relaxed": {"symbols": ["Cl", "Hf", "N", "N", "Hf", "Cl"], "cell": [[3.563949, 0.0, 0.0], [-1.781974, 3.08647, 0.0], [0.0, 0.0, 20.210818]], "positions": [[1.781974, 1.028823, 7.0], [0.0, -0.0, 8.801975], [0.0, 2.057647, 9.250031], [0.0, -0.0, 10.960787], [0.0, 2.057647, 11.408844], [1.781974, 1.028823, 13.210818]]}}, "alignment": "type II, with electrons in HfNCl and holes in Mo₀.₅W₀.₅Te₂, 0.75 eV apart", "barriers_from_first_into_second_eV": {"electron": -0.539, "hole": 2.626}, "stack": {"principal_strains": [[0.0238, 0.0237], [-0.0222, -0.0222]], "spacing_A": 3.589, "rigid_binding_meV_per_A2": 14.34, "rise_of_second_sheet_by_the_dipole_eV": -0.122, "before_relaxing": {"symbols": ["Te", "Mo", "Te", "Te", "Mo", "Te", "Te", "W", "Te", "Te", "W", "Te", "Te", "Mo", "Te", "Te", "Mo", "Te", "Te", "W", "Te", "Te", "W", "Te", "Te", "Mo", "Te", "Te", "Mo", "Te", "Te", "W", "Te", "Te", "W", "Te", "Cl", "Hf", "N", "N", "Hf", "Cl", "Cl", "Hf", "N", "N", "Hf", "Cl", "Cl", "Hf", "N", "N", "Hf", "Cl", "Cl", "Hf", "N", "N", "Hf", "Cl", "Cl", "Hf", "N", "N", "Hf", "Cl", "Cl", "Hf", "N", "N", "Hf", "Cl", "Cl", "Hf", "N", "N", "Hf", "Cl", "Cl", "Hf", "N", "N", "Hf", "Cl", "Cl", "Hf", "N", "N", "Hf", "Cl", "Cl", "Hf", "N", "N", "Hf", "Cl", "Cl", "Hf", "N", "N", "Hf", "Cl", "Cl", "Hf", "N", "N", "Hf", "Cl", "Cl", "Hf", "N", "N", "Hf", "Cl"], "cell": [[12.565139, 0.0, 0.0], [-6.282486, 10.88168, 0.0], [0.0, 0.0, 27.23541]], "positions": [[2.093726, 7.255353, 7.0], [0.001812, 7.251411, 8.797796], [2.093726, 7.255353, 10.595592], [5.235025, 9.068967, 7.0], [3.143111, 9.065024, 8.797796], [5.235025, 9.068967, 10.595592], [2.094851, 3.626129, 7.002349], [6.280643, 7.257888, 8.797796], [2.094851, 3.626129, 10.593243], [5.23615, 5.439743, 7.002349], [3.139343, 5.444275, 8.797796], [5.23615, 5.439743, 10.593243], [2.093669, 0.0009, 7.0], [-6.28073, 10.878638, 8.797796], [2.093669, 0.0009, 10.595592], [5.234969, 1.814514, 7.0], [3.143055, 1.810571, 8.797796], [5.234969, 1.814514, 10.595592], [-4.18769, 7.253356, 7.002349], [6.280587, 0.003435, 8.797796], [-4.18769, 7.253356, 10.593243], [-1.046392, 9.06697, 7.002349], [-3.143198, 9.071501, 8.797796], [-1.046392, 9.06697, 10.593243], [8.376267, 3.628127, 7.0], [6.284353, 3.624185, 8.797796], [8.376267, 3.628127, 10.595592], [-1.047573, 5.44174, 7.0], [-3.139487, 5.437798, 8.797796], [-1.047573, 5.44174, 10.595592], [2.094907, 10.880582, 7.002349], [-0.001955, 3.630661, 8.797796], [2.094907, 10.880582, 10.593243], [-1.046448, 1.812517, 7.002349], [9.421885, 1.817048, 8.797796], [-1.046448, 1.812517, 10.593243], [8.525692, 3.239191, 20.23541], [10.458786, 2.681157, 18.433435], [9.008951, 1.286069, 17.985379], [10.458786, 2.681157, 16.274623], [9.008951, 1.286069, 15.826566], [8.525692, 3.239191, 14.024592], [6.109339, 5.750348, 20.23541], [8.042432, 5.192314, 18.433435], [6.592598, 3.797226, 17.985379], [8.042432, 5.192314, 16.274623], [6.592598, 3.797226, 15.826566], [6.109339, 5.750348, 14.024592], [5.142764, 2.402139, 20.23541], [7.075857, 1.844105, 18.433435], [5.626023, 0.449017, 17.985379], [7.075857, 1.844105, 16.274623], [5.626023, 0.449017, 15.826566], [5.142764, 2.402139, 14.024592], [3.692985, 8.261505, 20.23541], [5.626079, 7.70347, 18.433435], [4.176244, 6.308383, 17.985379], [5.626079, 7.70347, 16.274623], [4.176244, 6.308383, 15.826566], [3.692985, 8.261505, 14.024592], [2.72641, 4.913296, 20.23541], [4.659504, 4.355261, 18.433435], [3.209669, 2.960174, 17.985379], [4.659504, 4.355261, 16.274623], [3.209669, 2.960174, 15.826566], [2.72641, 4.913296, 14.024592], [1.759835, 1.565087, 20.23541], [3.692929, 1.007052, 18.433435], [-4.039392, 10.493644, 17.985379], [3.692929, 1.007052, 16.274623], [-4.039392, 10.493644, 15.826566], [1.759835, 1.565087, 14.024592], [1.276632, 10.772662, 20.23541], [3.209725, 10.214627, 18.433435], [1.759891, 8.81954, 17.985379], [3.209725, 10.214627, 16.274623], [1.759891, 8.81954, 15.826566], [1.276632, 10.772662, 14.024592], [0.310057, 7.424453, 20.23541], [2.24315, 6.866418, 18.433435], [0.793316, 5.471331, 17.985379], [2.24315, 6.866418, 16.274623], [0.793316, 5.471331, 15.826566], [0.310057, 7.424453, 14.024592], [-0.656518, 4.076244, 20.23541], [1.276575, 3.518209, 18.433435], [-0.17326, 2.123122, 17.985379], [1.276575, 3.518209, 16.274623], [-0.17326, 2.123122, 15.826566], [-0.656518, 4.076244, 14.024592], [10.942046, 0.728035, 20.23541], [0.31, 0.17, 18.433435], [5.142819, 9.656592, 17.985379], [0.31, 0.17, 16.274623], [5.142819, 9.656592, 15.826566], [10.942046, 0.728035, 14.024592], [-2.106297, 9.93561, 20.23541], [-0.173203, 9.377575, 18.433435], [-1.623038, 7.982487, 17.985379], [-0.173203, 9.377575, 16.274623], [-1.623038, 7.982487, 15.826566], [-2.106297, 9.93561, 14.024592], [-3.072872, 6.587401, 20.23541], [-1.139779, 6.029366, 18.433435], [9.975526, 4.634278, 17.985379], [-1.139779, 6.029366, 16.274623], [9.975526, 4.634278, 15.826566], [-3.072872, 6.587401, 14.024592], [7.075914, 9.098557, 20.23541], [-3.556132, 8.540523, 18.433435], [7.559173, 7.145435, 17.985379], [-3.556132, 8.540523, 16.274623], [7.559173, 7.145435, 15.826566], [7.075914, 9.098557, 14.024592]]}, "relaxed": {"symbols": ["Te", "Mo", "Te", "Te", "Mo", "Te", "Te", "W", "Te", "Te", "W", "Te", "Te", "Mo", "Te", "Te", "Mo", "Te", "Te", "W", "Te", "Te", "W", "Te", "Te", "Mo", "Te", "Te", "Mo", "Te", "Te", "W", "Te", "Te", "W", "Te", "Cl", "Hf", "N", "N", "Hf", "Cl", "Cl", "Hf", "N", "N", "Hf", "Cl", "Cl", "Hf", "N", "N", "Hf", "Cl", "Cl", "Hf", "N", "N", "Hf", "Cl", "Cl", "Hf", "N", "N", "Hf", "Cl", "Cl", "Hf", "N", "N", "Hf", "Cl", "Cl", "Hf", "N", "N", "Hf", "Cl", "Cl", "Hf", "N", "N", "Hf", "Cl", "Cl", "Hf", "N", "N", "Hf", "Cl", "Cl", "Hf", "N", "N", "Hf", "Cl", "Cl", "Hf", "N", "N", "Hf", "Cl", "Cl", "Hf", "N", "N", "Hf", "Cl", "Cl", "Hf", "N", "N", "Hf", "Cl"], "cell": [[12.565139, 0.0, 0.0], [-6.282486, 10.88168, 0.0], [0.0, 0.0, 27.454563]], "positions": [[2.094582, 7.254131, 7.002374], [0.0043, 7.250116, 8.770658], [2.095122, 7.251885, 10.543499], [5.236521, 9.067831, 7.003345], [3.145981, 9.061423, 8.770772], [5.235541, 9.06851, 10.543364], [2.093352, 3.626264, 7.005743], [6.277237, 7.25974, 8.770953], [2.091682, 3.624836, 10.537597], [5.233793, 5.441989, 7.004841], [3.135051, 5.444052, 8.7701], [5.227522, 5.437549, 10.53145], [2.09436, -0.001853, 7.003646], [6.286027, 10.877364, 8.773107], [2.095933, -0.003764, 10.543482], [5.234496, 1.811434, 7.000645], [3.141306, 1.807119, 8.770305], [5.237824, 1.806122, 10.529847], [-4.189577, 7.256599, 7.006161], [6.282835, 0.000434, 8.767483], [-4.19301, 7.256171, 10.536515], [-1.047437, 9.066552, 7.005586], [-3.142569, 9.071929, 8.772245], [-1.041701, 9.065405, 10.536845], [8.377344, 3.627737, 7.0], [6.282367, 3.622822, 8.765443], [8.37521, 3.632162, 10.526827], [-1.045819, 5.441531, 7.001723], [9.427077, 5.441244, 8.768136], [-1.047938, 5.445532, 10.541121], [2.096585, 10.88067, 7.004386], [-0.002633, 3.635235, 8.77028], [2.101306, 10.883011, 10.529481], [-1.045049, 1.814038, 7.005954], [9.424167, 1.819334, 8.767068], [-1.044756, 1.820195, 10.53541], [8.525422, 3.239119, 20.453543], [10.459426, 2.680893, 18.628447], [9.008913, 1.285574, 18.150137], [10.461059, 2.679694, 16.43103], [9.008573, 1.286022, 15.955096], [8.528156, 3.232107, 14.140753], [6.109227, 5.750637, 20.454078], [8.042823, 5.192764, 18.628149], [6.592138, 3.797657, 18.149705], [8.044077, 5.193171, 16.430808], [6.592404, 3.797563, 15.956182], [6.118848, 5.753847, 14.131096], [5.142905, 2.402143, 20.454448], [7.075373, 1.843895, 18.628845], [5.625389, 0.448261, 18.149552], [7.074669, 1.843439, 16.432648], [5.625145, 0.448527, 15.953878], [5.142392, 2.410715, 14.137871], [3.693318, 8.262479, 20.453597], [5.626379, 7.704066, 18.627485], [4.175925, 6.309967, 18.148597], [5.626222, 7.704376, 16.428142], [4.175897, 6.309545, 15.950078], [3.691199, 8.262899, 14.119517], [2.72674, 4.913298, 20.454563], [4.658841, 4.356258, 18.628351], [3.209291, 2.960368, 18.149114], [4.658034, 4.357783, 16.431034], [3.209826, 2.961393, 15.951357], [2.731449, 4.919298, 14.121484], [1.7589, 1.564236, 20.453804], [3.692083, 1.006835, 18.627812], [-4.03975, 10.49309, 18.147921], [3.691026, 1.007696, 16.429606], [-4.039516, 10.493746, 15.948321], [1.75882, 1.568155, 14.119267], [1.276624, 10.772616, 20.453811], [3.210092, 10.213856, 18.628014], [1.75937, 8.81943, 18.148691], [3.209487, 10.213348, 16.42967], [1.759114, 8.819553, 15.949996], [1.265518, 10.772462, 14.133071], [0.310015, 7.423669, 20.454403], [2.242963, 6.86674, 18.627721], [0.793772, 5.471345, 18.148058], [2.242291, 6.866774, 16.428526], [0.793307, 5.471869, 15.948497], [0.305985, 7.423443, 14.117945], [-0.656933, 4.076331, 20.454125], [1.276651, 3.51864, 18.627907], [-0.172081, 2.123688, 18.148716], [1.276889, 3.519537, 16.428385], [-0.172423, 2.123257, 15.949717], [-0.653864, 4.068304, 14.122351], [10.942806, 0.728033, 20.453679], [0.310226, 0.170116, 18.627411], [5.14334, 9.65683, 18.148212], [0.30975, 0.169736, 16.427854], [5.142403, 9.656718, 15.948653], [10.937463, 0.720139, 14.124671], [-2.105758, 9.93625, 20.454018], [-0.173535, 9.377022, 18.628309], [-1.62301, 7.981716, 18.149103], [-0.174329, 9.375405, 16.429625], [-1.622962, 7.981676, 15.949131], [-2.111495, 9.941242, 14.122685], [-3.073614, 6.588023, 20.454489], [-1.139204, 6.02924, 18.62819], [-2.588676, 4.634221, 18.1494], [-1.138858, 6.029336, 16.428832], [-2.588832, 4.633359, 15.952822], [-3.067836, 6.582621, 14.124207], [7.074863, 9.099084, 20.454056], [-3.556, 8.540509, 18.627647], [7.559131, 7.14604, 18.148625], [-3.555241, 8.540994, 16.428043], [7.559781, 7.145486, 15.950376], [7.077353, 9.098507, 14.118236]]}}, "notes_on_the_results": {"warnings": ["One barrier is too near zero for this method to settle the type of alignment."]}, "run_times": ["r²SCAN+rVV10 relaxation of a free sheet in VASP, on 5×5 k-points (12 atoms): 1,898 s on 16 vCPUs (Intel Xeon).", "r²SCAN and HSE06 bands of a free sheet in VASP, on 6×6 k-points (12 atoms): 557 s on 60 vCPUs (Intel Xeon).", "r²SCAN bands of a free sheet with spin–orbit coupling in VASP, on 6×6 k-points (12 atoms): 683 s on 60 vCPUs (Intel Xeon).", "r²SCAN+rVV10 relaxation of a free sheet in VASP, on 9×9 k-points (6 atoms): 499 s on 16 vCPUs (AMD EPYC).", "r²SCAN and HSE06 bands of a free sheet in VASP, on 18×18 k-points (6 atoms): 1,221 s on 16 vCPUs (AMD EPYC).", "r²SCAN bands of a free sheet with spin–orbit coupling in VASP, on 36×36 k-points (6 atoms): 380 s on 16 vCPUs (AMD EPYC).", "r²SCAN+rVV10 search for the stack's spacing in VASP, on 2×2 k-points (114 atoms): 8,063 s on 60 vCPUs (AMD EPYC).", "r²SCAN+rVV10 relaxation of the stack in VASP, on 2×2 k-points (114 atoms): 4,883 s on 60 vCPUs (AMD EPYC).", "r²SCAN+rVV10 energy and dipole of the stack in VASP, on 2×2 k-points (114 atoms): 2,614 s on 60 vCPUs (AMD EPYC).", "r²SCAN+rVV10 energy and dipole of the stack's lower sheet in VASP, on 2×2 k-points (36 atoms): 675 s on 60 vCPUs (AMD EPYC).", "r²SCAN+rVV10 energy and dipole of the stack's upper sheet in VASP, on 2×2 k-points (78 atoms): 1,561 s on 60 vCPUs (Intel Xeon)."]}